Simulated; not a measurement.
{"formula": "SrRh2SnSb", "space_group": "P4/nmm", "property": "orbital make-up of the electronic states", "method": {"name": "r²SCAN, with Löwdin's projections of the states", "program": "our DFT code", "known_error": "In our tests on 61 crystals, our DFT code and VASP agreed within 0.05 eV on a centre and 1 point on a share nine times in ten, but another choice of orbitals often changes a share by 10 to 60% of itself, and typically moves a centre by 0.1 eV, or by 0.3 for an early metal's d and 0.7 for a metal's p."}, "notes": ["Our DFT code projects the states on free atoms' orbitals, made orthogonal by Löwdin's method, and our own script averages over energy, so counts and shares are approximate.", "A shell's centre is the mean energy of the middle 80% of its filled states, over all its element's atoms, and its marks are the means around their 10% and 90% points. Its count includes its share of the bonds, so a formally empty shell has one too.", "Energies are from the Fermi level, and states are counted down to −12 eV, or −17 for Sn 5s, Sn 5p, Sb 5s and Sb 5p. A shell may have gaps between its marks, so its centre is a mean and needn't be a level. Weight in a distant band can pull a mark far out, and the centre too.", "Densities of states are of both spins, and are converged to about 5%, except beside narrow peaks and in dips. Those at the Fermi level are averaged over about 0.1 eV, so beside a steep edge they take in its tail.", "The rest of the states lies in shells that aren't named, such as most elements' outer s, or in no orbital, as between the atoms. Most metals' empty p shells aren't projected on, so their neighbours' counts and shares take in part of that weight.", "The empty d shell of Sr is projected on for the shares, and not for the counts.", "The d shell of Sr is wide enough to take in part of the neighbours' states, so its weight at the Fermi level can be too high.", "These states are calculated without spin–orbit coupling, which would split Sb 5p and Sn 5p."], "structure": {"origin_choice": 2, "cell": {"a": 4.612, "c": 10.463}, "sites": [["Sr", "2c", 0.25, 0.25, 0.2479], ["Rh", "2a", 0.75, 0.25, 0], ["Rh", "2c", 0.25, 0.25, 0.6202], ["Sn", "2c", 0.25, 0.25, 0.8746], ["Sb", "2b", 0.75, 0.25, 0.5]], "relaxed_in": "r²SCAN", "starting_structure": "a calculated one from the Open Quantum Materials Database"}, "values": {"filled_shells": {"Rh 4d": {"electrons_per_atom": 8.6, "centre_eV": -2.48, "lower_mark_eV": -4.2, "upper_mark_eV": -1.2}, "Sn 5s": {"electrons_per_atom": 1.5, "centre_eV": -7.86, "lower_mark_eV": -8.7, "upper_mark_eV": -4.0}, "Sn 5p": {"electrons_per_atom": 2.8, "centre_eV": -2.99, "lower_mark_eV": -4.4, "upper_mark_eV": -0.7}, "Sb 5s": {"electrons_per_atom": 1.6, "centre_eV": -10.04, "lower_mark_eV": -11.7, "upper_mark_eV": -4.9}, "Sb 5p": {"electrons_per_atom": 3.5, "centre_eV": -3.71, "lower_mark_eV": -6.4, "upper_mark_eV": -0.7}}, "states_at_the_fermi_level_per_eV_per_atom": 0.53, "mean_states_per_eV_per_atom_in_ranges_from_the_fermi_level": {"−1.5 to 0 eV": 0.55, "−0.3 to 0 eV": 0.45, "0 to 0.3 eV": 0.62, "0 to 1.5 eV": 0.49}, "shares_at_the_fermi_level_percent": {"Rh 4d": 41, "Sn 5p": 17, "Sb 5p": 16, "Sr 4d": 16, "Sn 5s": 2, "Sb 5s": 2, "the rest": 6}, "states_at_the_fermi_level_per_eV_per_atom_of_its_element": {"Sr 4d": 0.41, "Rh 4d": 0.55, "Sn 5s": 0.056, "Sn 5p": 0.44, "Sb 5s": 0.044, "Sb 5p": 0.43}}, "ground_state": {"method": "r²SCAN", "program": "our DFT code", "energy_above_hull_meV_per_atom": 39, "magnetic_order": "none"}, "notes_on_the_results": {"notes": ["Within 1.5 eV of the Fermi level the density of states, per eV and atom and averaged over about 0.1 eV, is highest (0.89) at the lower end of that range. Within 1.5 eV of the Fermi level it is lowest (0.28) at the upper end of that range.", "The remaining notes are on the crystal's structure and ground state.", "The crystal lies 39 meV per atom above another structure of this formula, one from OQMD in space group P4/nmm too but with its atoms arranged differently."]}, "run_times": {"this_property": ["Our DFT code, r²SCAN single point with density of states, 2 runs (10 atoms, 256 k-points, 1,372-point k-mesh for the density of states): 18 to 21 s each on 16 vCPUs (AMD EPYC).", "Of these, the runs added for the analysis of the shells (methods run: r²SCAN) used 4.8 vCPU-minutes.", "Of these, the runs added for the analysis of the Fermi level (methods run: r²SCAN) used 5.6 vCPU-minutes.", "A calculation may also rest on runs that weren't added for it."]}}